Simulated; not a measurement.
{"formula": "Ni3PdTe8", "space_group": "C2/m", "property": "relaxed structure and formation energy", "method": {"name": "r²SCAN+rVV10", "program": "dft", "known_error": "On layered crystals in our tests, it missed measured formation enthalpies by 0.08 eV per atom and volumes by 1.9% on average. Its competing phases and elements may have used any of our builds. Put on one zero, their energies agreed within 0.13 meV per atom in nine of ten, but about one magnetic run in fifty ended in another state."}, "notes": ["A learned potential took the relaxation's first steps, and DFT finished it. No distortion of lower symmetry was looked for, except any that an order of spins or orbitals brings, so the crystal may be unstable against one.", "The values with spin–orbit coupling rest on a further run, with no atom moved. All the others leave it out.", "The hull is built from a list of measured and predicted phases of these elements, in the same method. Most of those were relaxed by a learned potential and then loosely by DFT, which in a few left the potential's cell as it was.", "In our tests the cohesive energies of 22 transition metals missed by 0.4 eV per atom on average, and a compound carries its elements' errors in proportion.", "The states at the Fermi level are averaged over about 0.1 eV.", "A label such as Ni1 counts that element's sites, in the structure's order.", "Our list of phases has no other structure of this formula, so none was compared."], "values": {"formation_energy_eV_per_atom": -0.231, "energy_above_hull_meV_per_atom": 40, "cohesive_energy_eV_per_atom": 3.5, "band_gap_eV": 0.0, "states_at_fermi_level_per_eV_per_atom": 0.51, "unenhanced_sommerfeld_coefficient_mJ_per_K2_per_mol_of_atoms": 1.2, "density_g_per_cm3": 7.4, "volume_Å3_per_atom": 24.39, "magnetic_order": "none", "formation_energy_with_spin_orbit_eV_per_atom": -0.234, "band_gap_with_spin_orbit_eV": 0.0, "states_at_fermi_level_with_spin_orbit_per_eV_per_atom": 0.47, "dimensions_of_bonding": 2, "is_polar": false, "nearest_neighbours_Å": {"Ni–Te": 2.56, "Pd–Te": 2.67}, "neighbours": {"Ni1": "6 Te (4 at 2.56 and 2 at 2.58 Å) [NiTe₆ octahedron, angles 84 to 96°]", "Ni2": "6 Te (2 at 2.56, 2 at 2.57 and 2 at 2.58 Å) [NiTe₆ octahedron, angles 84 to 96°]", "Pd": "6 Te at 2.67 Å [PdTe₆ octahedron, angles 84 to 96°]", "Te1": "3 Ni at 2.58 Å", "Te2": "2 Ni at 2.56 Å and 1 Pd at 2.67 Å", "Te3": "2 Ni at 2.56 and 2.57 Å and 1 Pd at 2.67 Å"}, "shortest_distances_of_other_pairs_Å": {"Ni–Ni": 3.81, "Ni–Pd": 3.81}, "lowest_mixture_of_other_formulas": [{"formula": "NiTe2", "space_group": "P-3m1", "share_of_atoms": 0.75, "formation_energy_eV_per_atom": -0.245, "structure_is_from": "the Materials Project"}, {"formula": "PdTe2", "space_group": "P-3m1", "share_of_atoms": 0.25, "formation_energy_eV_per_atom": -0.349, "structure_is_from": "the Materials Project"}], "energy_above_that_mixture_meV_per_atom": 40}, "structure": {"cell": {"a": 13.18, "b": 7.632, "c": 7.312, "beta": 127.26}, "sites": [["Ni", "2a", 0, 0, 0], ["Ni", "4e", 0.25, 0.25, 0], ["Pd", "2b", 0, 0.5, 0], ["Te", "4i", 0.2445, 0, 0.2305], ["Te", "4i", 0.2473, 0, 0.763], ["Te", "8j", 0.0064, 0.2407, 0.7629]], "relaxed_in": "r²SCAN+rVV10", "before_relaxation": {"source": "a calculated one from the Alexandria database", "space_group": "C2/m", "cell": {"a": 13.488, "b": 7.947, "c": 6.693, "beta": 118.72}, "sites": [["Ni", "2a", 0, 0, 0], ["Ni", "4e", 0.25, 0.25, 0], ["Pd", "2b", 0, 0.5, 0], ["Te", "4i", 0.2191, 0, 0.2213], ["Te", "4i", 0.2726, 0, 0.7728], ["Te", "8j", 0.0332, 0.2407, 0.7755]]}}, "notes_on_the_results": {"notes": ["The crystal's structure is within 0.1 Å of space group R-3m.", "Through its 6 Te, each Ni shares edges with 4 Ni and 2 Pd. Through its 6 Te, Pd shares edges with 6 Ni.", "The strongest bonds, judged by their lengths, form layers, and the shortest contact between those is Te–Te at 3.71 Å.", "The formation energy is relative to ferromagnetic fcc Ni, fcc Pd (ferromagnetic in r²SCAN+rVV10, unlike the real metal; the moments lower that metal by about 10 meV per Pd atom) and trigonal Te.", "No lower state came from starting with parallel or opposed spins."]}, "run_times": {"relaxation_and_ground_state": ["The learned potential PET-OMat, first guess at the structure, which DFT may not use (12 atoms): 16 s on 4 vCPUs (AMD EPYC).", "r²SCAN+rVV10 single point (12 atoms, 30 k-points, spin-polarised): 32 s on 4 vCPUs (Intel Xeon).", "r²SCAN+rVV10 single point, 11 runs (light settings): from 7 s (12 atoms, 5×5×5 k-mesh) to 95 s (24 atoms, 60 k-points, spin-polarised) on 16 vCPUs, summing to 5.5 min.", "r²SCAN+rVV10 relaxation, 3 runs (12 atoms): from 11 s (5×5×5 k-mesh, 7 steps) to 68 s (336 k-points, 6 steps) on 16 vCPUs, summing to 1.8 min.", "r²SCAN+rVV10 single point with band energies (12 atoms, 150 k-points, bands at 239 k-points): 18 s on 16 vCPUs (AMD EPYC).", "r²SCAN+rVV10 single point with density of states (12 atoms, 4×4×4 k-mesh, 8×8×8 k-mesh for the density of states): 12 s on 16 vCPUs (AMD EPYC).", "r²SCAN+rVV10+SOC single point with density of states (12 atoms, 4×4×4 k-mesh, 8×8×8 k-mesh for the density of states): 99 s on 16 vCPUs (Intel Xeon).", "Together these used 2.6 vCPU-hours."]}}